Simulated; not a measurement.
{"formula": "Nb3S5", "space_group": "P1", "property": "Seebeck coefficient against doping and temperature", "of": {"carriers": "holes"}, "method": {"name": "Boltzmann equation at a constant relaxation time, on r²SCAN's bands with spin–orbit coupling", "program": "The DFT code and BoltzTraP2 26.3.1", "known_error": "In our tests on six undoped semimetals at 300 K, it had the wrong sign in four, and missed the measured coefficients by 9 to 177 μV/K. In later tests with the DFT code on ScAs and WSi₂, whose bands overlap by over 1 eV, it had the right signs, and missed their small coefficients by up to 7 μV/K. Our only test on a doped crystal whose bands overlap by over 0.1 eV in r²SCAN was Cu₃SbSe₄, which is really a semiconductor, and there it missed measured coefficients by up to 340 μV/K."}, "notes": ["BoltzTraP2 interpolated the bands from 514 k-points that symmetry leaves distinct, and misses further points near the edges by about 1 meV.", "Each mass is that of one parabolic band with as many holes and the same conductivity or Seebeck coefficient. Those are of the holes alone, and count the undoped crystal's own among them.", "The values without an axis are for grains of all orientations side by side. In so low a symmetry the axes are the conductivity's principal ones, which are found anew at each doping and temperature.", "While one sign of carrier conducts, the coefficient depends on how the relaxation time changes with energy, and not on its length. The second set of values has scattering in proportion to the density of states, which in doped crystals missed measurements by more, nearly always falling short, and sometimes had the wrong sign. Among undoped semimetals it had the measured sign in CoSi, NbP, NbAs, TaAs and ScAs, but on r²SCAN's bands not in Fe₂VAl.", "Doping only moves the Fermi level in the static crystal's bands, which is crude at 10²¹ per cm³. Phonon drag and polarons are left out, and whether the crystal can be so doped or so heated isn't calculated."], "caution": "Some of these results are doubtful; see the notes after them.", "structure": {"cell": {"a": 5.837, "b": 7.149, "c": 7.919, "alpha": 108, "beta": 97.22, "gamma": 105.69}, "sites": [["Nb", "1a", 0, 0, 0], ["Nb", "1a", 0.0749, 0.3158, 0.7797], ["Nb", "1a", 0.198, 0.3944, 0.4002], ["Nb", "1a", 0.4052, 0.7924, 0.7971], ["Nb", "1a", 0.5998, 0.1948, 0.1931], ["Nb", "1a", 0.8027, 0.5901, 0.5963], ["S", "1a", 0.0358, 0.6514, 0.9101], ["S", "1a", 0.1035, 0.9506, 0.6919], ["S", "1a", 0.2344, 0.0426, 0.2971], ["S", "1a", 0.3026, 0.3556, 0.0934], ["S", "1a", 0.4515, 0.4376, 0.7014], ["S", "1a", 0.5008, 0.7468, 0.4949], ["S", "1a", 0.6345, 0.8435, 0.0995], ["S", "1a", 0.7029, 0.1535, 0.8904], ["S", "1a", 0.8197, 0.224, 0.4875], ["S", "1a", 0.9032, 0.5509, 0.2964]], "relaxed_in": "r²SCAN", "starting_structure": "a calculated one from the Materials Project"}, "values": {"net_doping_per_cm3": [1e+18, 1e+19, 1e+20, 1e+21], "seebeck_coefficient_microvolt_per_K": {"300 K": [6, 13, 64, 30], "600 K": [24, 27, 56, 63], "900 K": [50, 51, 63, 85]}, "seebeck_coefficient_with_scattering_by_density_of_states_microvolt_per_K": {"300 K": [36, 37, 30, -17], "600 K": [49, 49, 49, 0], "900 K": [55, 55, 53, 16]}, "seebeck_coefficient_by_axis_microvolt_per_K": {"best conducting": {"300 K": [19, 27, 67, 42], "600 K": [31, 35, 67, 81], "900 K": [67, 69, 83, 107]}, "second": {"300 K": [-42, -34, 64, 18], "600 K": [1, 5, 40, 50], "900 K": [34, 35, 48, 71]}, "third": {"300 K": [44, 48, 60, 14], "600 K": [41, 43, 55, 27], "900 K": [36, 36, 42, 33]}}, "conductivity_over_relaxation_time_1e18_per_ohm_m_s": {"300 K": [4.7, 4.8, 6.2, 27], "600 K": [8.2, 8.3, 9.0, 26], "900 K": [12, 12, 13, 25]}, "conductivity_over_relaxation_time_by_axis_1e18_per_ohm_m_s": {"best conducting": {"300 K": [5.9, 6.0, 8.2, 42], "600 K": [11, 11, 12, 41], "900 K": [17, 17, 18, 41]}, "second": {"300 K": [4.6, 4.5, 5.4, 24], "600 K": [8.2, 8.2, 8.6, 23], "900 K": [12, 12, 12, 22]}, "third": {"300 K": [3.7, 3.8, 5.0, 14], "600 K": [5.7, 5.7, 6.3, 13], "900 K": [7.3, 7.3, 7.6, 11]}}, "undoped_seebeck_coefficient_microvolt_per_K": {"300 K": 5, "600 K": 23, "900 K": 50}, "undoped_seebeck_coefficient_with_scattering_by_density_of_states_microvolt_per_K": {"300 K": 36, "600 K": 49, "900 K": 55}, "undoped_seebeck_coefficient_by_axis_microvolt_per_K": {"best conducting": {"300 K": 18, "600 K": 31, "900 K": 67}, "second": {"300 K": -43, "600 K": 1, "900 K": 34}, "third": {"300 K": 44, "600 K": 41, "900 K": 36}}, "undoped_conductivity_over_relaxation_time_1e18_per_ohm_m_s": {"300 K": 4.7, "600 K": 8.2, "900 K": 12}, "undoped_conductivity_over_relaxation_time_by_axis_1e18_per_ohm_m_s": {"best conducting": {"300 K": 5.9, "600 K": 11, "900 K": 17}, "second": {"300 K": 4.6, "600 K": 8.2, "900 K": 12}, "third": {"300 K": 3.7, "600 K": 5.7, "900 K": 7.3}}, "undoped_carriers_of_each_sign_per_cm3": {"300 K": 4.8e+19, "600 K": 1.3e+20, "900 K": 2.6e+20}, "fermi_level_below_the_valence_band_top_eV": {"300 K": [0.07, 0.08, 0.11, 0.33], "600 K": [0.09, 0.09, 0.12, 0.31], "900 K": [0.11, 0.11, 0.13, 0.29]}, "conductivity_mass_in_electron_masses": {"300 K": [0.46, 0.47, 0.56, 1.0], "600 K": [0.68, 0.68, 0.72, 1.1], "900 K": [0.89, 0.89, 0.91, 1.2]}, "seebeck_mass_in_electron_masses": {"300 K": [0.69, 0.7, 0.8, 1.0], "600 K": [0.88, 0.88, 0.91, 1.1], "900 K": [1.0, 1.0, 1.0, 1.1]}, "highest_power_factor_over_relaxation_time_1e10_W_per_m_K2_s": {"300 K": 4.2, "600 K": 10, "900 K": 18}, "doping_at_that_power_factor_per_cm3": {"300 K": 3e+20, "600 K": 7e+20, "900 K": 1e+21}, "seebeck_coefficient_at_that_power_factor_microvolt_per_K": {"300 K": 63, "600 K": 73, "900 K": 85}, "overlap_of_these_bands_eV": 0.11}, "ground_state": {"method": "r²SCAN", "program": "dft", "energy_above_hull_meV_per_atom": 0, "magnetic_order": "none"}, "notes_on_the_results": {"notes": ["The undoped crystal's own electrons and holes change the coefficient by 10 μV/K or more up to 10²⁰ per cm³ at 300 K, up to 10²⁰ at 600 K and up to 10²¹ at 900 K, and the second set's often at heavier doping and lower temperature too. Those values hang on the overlap, and on giving electrons and holes the same relaxation time. r²SCAN can close a real gap. HSE06 gives these bands no gap.", "The bands have an overlap of 0.11 eV, against an overlap of 0.07 eV without spin–orbit coupling. A narrow gap or an overlap can change much with the method, and these results with it.", "Within 0.3 eV of their top, the valence bands have maxima at a point near k = (0.06, 0.25, −0.29) (2 valleys, with one spin), at a point near k = (0.03, 0.27, −0.23) (2 valleys, with one spin, 0.03 eV lower) and at a point near k = (0.01, 0.02, 0.33) (2 valleys, with one spin, 0.28 eV lower). Here k is in the reciprocal axes of the conventional cell. Valleys with a barrier of under 15 meV between them count as one. Where the coupling parts the spins, a valley that is named for a point may lie beside it.", "If the real crystal has a gap, even HSE06 may leave it too narrow or closed, since the structure was relaxed without one, which can move the bonds that set it.", "The undoped values hang on the overlap, and the coefficient above all on the assumption that electrons and holes have the same relaxation time.", "The highest power factor is sought among the dopings of 10¹⁷ to 10²¹ per cm³ that give the coefficient the carriers' own sign, and leave the Fermi level within 0.5 eV of the overlap. At 900 K it is still rising at one of those limits. At 300, 600 and 900 K its coefficient is under 100 μV/K in size, so the carriers' own conduction of heat would leave a poor thermoelectric.", "The remaining notes are on the crystal's structure and ground state.", "The ground state's bands, in r²SCAN, touch or overlap only slightly, and that functional can close a real gap."]}, "run_times": {"this_property": ["r²SCAN+SOC single point with band energies, 4 runs (16 atoms, 210 k-points): from 2.5 min (bands at 134 k-points) to 3.6 min (bands at 82 k-points) on 16 vCPUs (AMD EPYC), summing to 12 min.", "BoltzTraP2, band interpolation and Boltzmann transport (16 atoms, 20 bands, 514 irreducible k-points): 8 s on 4 vCPUs (AMD EPYC).", "BoltzTraP2, band interpolation and search for valleys (16 atoms, 20 bands, 514 irreducible k-points): 4 s on 4 vCPUs (AMD EPYC).", "Together these used 3.2 vCPU-hours."]}}